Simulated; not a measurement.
{"formula": "BiMnGaO5", "space_group": "Pbam", "property": "effective masses", "method": {"name": "r²SCAN+U without spin–orbit coupling or phonons, as the bare bands' conductivity masses, averaged over each edge's carriers at 300 K", "program": "The DFT code and BoltzTraP2 26.3.1", "known_error": "We have no test on magnets, whose masses depend strongly on the functional and the U."}, "notes": ["A carrier's mass is the harmonic mean over directions.", "The distance to the next band is the least at one k-point, among the states within 0.1 eV of the edge.", "Spin–orbit coupling on its heavy atoms can change the masses markedly.", "The moments are held in their order, which a real crystal may have lost at 300 K. Another order, even of nearly the same energy, can halve or double a heavy mass.", "These masses can depend strongly on the U, and with the same U two codes differed by a quarter in one of our tests. Real carriers in such a crystal may hop as small polarons, which are left out.", "Coordinates of k are in the reciprocal axes of the conventional cell.", "The remaining notes are on the crystal's structure and ground state.", "In our tests on oxides, the gap in r²SCAN with a U missed measured ones by 0.5 eV on average, and was about as often too wide as too narrow.", "r²SCAN+U can choose the wrong magnetic order, or give one to a crystal that really has none."], "caution": "The crystal's structure or ground state is in some doubt; see the notes after the results.", "values": {"electron_mass_mₑ": 1.9, "electron_masses_by_direction_mₑ": {"along a": 1.8, "along c": 1.8, "along b": 2.1}, "electron_density_of_states_mass_mₑ": 1.8, "effective_density_of_conduction_states_at_300_K_per_cm3": 6.2e+19, "conduction_bottom_at": "Γ", "distance_to_the_next_conduction_band_of_its_spin_eV": 0.09, "hole_mass_mₑ": 2.8, "hole_masses_by_direction_mₑ": {"along c": 1.6, "along a": 3.5, "along b": 6.2}, "hole_density_of_states_mass_mₑ": 4.2, "effective_density_of_valence_states_at_300_K_per_cm3": 2.2e+20, "valence_top_at": "near k = (0.1, 0.29, 0.5)", "distance_to_the_next_valence_band_of_its_spin_eV": 0.15}, "structure": {"cell": {"a": 7.479, "b": 8.577, "c": 5.746}, "sites": [["Bi", "4g", 0.1451, 0.3355, 0], ["Mn", "4e", 0, 0, 0.2549], ["Ga", "4h", 0.1121, 0.6455, 0.5], ["O", "4f", 0, 0.5, 0.2824], ["O", "4g", 0.1547, 0.0531, 0], ["O", "4h", 0.1491, 0.0712, 0.5], ["O", "8i", 0.1079, 0.7988, 0.2531]], "relaxed_in": "r²SCAN+U (U = 1.7 eV on Mn)", "starting_structure": "a guess, made by putting other elements into another crystal's structure, and relaxing or resizing it with learned potentials"}, "ground_state": {"method": "r²SCAN+U", "program": "dft", "energy_above_hull_meV_per_atom": 0, "magnetic_order": "antiferromagnetic"}, "notes_on_the_results": {"notes": ["The remaining notes are on the crystal's structure and ground state.", "In rougher runs, whose k-points may differ, another magnetic order has nearly the lowest one's energy, and a gap in r²SCAN+U that is about 0.3 eV narrower."]}, "run_times": {"this_property": ["r²SCAN+U single point with band energies, 6 runs (32 atoms, 128 k-points, spin-polarised): from 34 s (bands at 1 k-point) to 2.1 min (bands at 320 k-points) on 16 vCPUs (AMD EPYC), summing to 8.7 min.", "BoltzTraP2, band interpolation and Boltzmann transport (32 atoms, 12 bands, 541 irreducible k-points): 6 s on 4 vCPUs (Intel Xeon).", "Together these used 2.3 vCPU-hours."]}}